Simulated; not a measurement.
{"formula": "Bi14CrO24", "space_group": "P1", "property": "refractive index and optical absorption", "method": {"name": "r²SCAN by independent particles, moved to HSE06's gap, without excitons, local fields, phonons or spin–orbit coupling", "program": "dft", "known_error": "In our tests on 54 crystals with direct gaps over 1.2 eV, it missed the refractive index measured below the gap by 3% on average, while Abbe numbers were about a quarter too high, and absorption near the edge was often only half the measured."}, "notes": ["If p, d or f levels of Bi form a band edge, spin–orbit coupling mixes them, which can brighten a weak or forbidden transition, though not one that parity forbids.", "The chromate ion also absorbs light below this gap, by an excitation within the ion, so the gap is no edge of absorption. The onsets and the Abbe number are then too high, and the index too low.", "The onsets share the error of HSE06's gap. We have no test on chromates, and in our tests on 35 oxides of other early transition metals with wide gaps, HSE06 lay 1.0 eV above the measured edge of absorption on average.", "Coordinates of k are in the reciprocal axes of the conventional cell."], "structure": {"cell": {"a": 8.727, "b": 8.737, "c": 10.512, "alpha": 65.93, "beta": 65.79, "gamma": 89.85}, "sites": [["Bi", "1a", 0, 0, 0], ["Bi", "1a", 0.0268, 0.4909, 0.6624], ["Bi", "1a", 0.1129, 0.9321, 0.3518], ["Bi", "1a", 0.1961, 0.4048, 0.9969], ["Bi", "1a", 0.2491, 0.8374, 0.661], ["Bi", "1a", 0.3343, 0.3363, 0.3271], ["Bi", "1a", 0.4037, 0.8053, 0.0042], ["Bi", "1a", 0.5312, 0.7465, 0.3216], ["Bi", "1a", 0.5959, 0.2126, 0.9999], ["Bi", "1a", 0.6745, 0.7091, 0.6698], ["Bi", "1a", 0.7403, 0.1459, 0.3266], ["Bi", "1a", 0.812, 0.6199, 0.9807], ["Bi", "1a", 0.8982, 0.0581, 0.6679], ["Bi", "1a", 0.9352, 0.5518, 0.3216], ["Cr", "1a", 0.4774, 0.3002, 0.6322], ["O", "1a", 0.0051, 0.8765, 0.8231], ["O", "1a", 0.0723, 0.5809, 0.8171], ["O", "1a", 0.0846, 0.3956, 0.422], ["O", "1a", 0.1341, 0.7665, 0.1738], ["O", "1a", 0.1591, 0.0324, 0.5104], ["O", "1a", 0.2269, 0.732, 0.508], ["O", "1a", 0.2751, 0.2239, 0.6929], ["O", "1a", 0.2875, 0.2719, 0.1718], ["O", "1a", 0.354, 0.6454, 0.9063], ["O", "1a", 0.4695, 0.9435, 0.1634], ["O", "1a", 0.4645, 0.6056, 0.1596], ["O", "1a", 0.4917, 0.4487, 0.6885], ["O", "1a", 0.5697, 0.3877, 0.4401], ["O", "1a", 0.581, 0.9039, 0.4208], ["O", "1a", 0.5753, 0.1469, 0.696], ["O", "1a", 0.6414, 0.2735, 0.1548], ["O", "1a", 0.7047, 0.8145, 0.8258], ["O", "1a", 0.7677, 0.5126, 0.8194], ["O", "1a", 0.7992, 0.7834, 0.1487], ["O", "1a", 0.8462, 0.1557, 0.9062], ["O", "1a", 0.8606, 0.9721, 0.5093], ["O", "1a", 0.9225, 0.6707, 0.5087], ["O", "1a", 0.9561, 0.0885, 0.18], ["O", "1a", 0.9805, 0.4598, 0.1453]], "relaxed_in": "r²SCAN", "starting_structure": "a calculated one from the Materials Project"}, "values": {"refractive_index_at_long_wavelengths": 2.29, "electronic_permittivity": 5.24, "refractive_index_at_589_nm": 2.39, "refractive_index_at_589_nm_by_polarisation": {"at 34° from b": 2.38, "at 32° from a": 2.38, "at 19° from c": 2.41}, "birefringence_at_long_wavelengths": 0.021, "birefringence_at_589_nm": 0.032, "abbe_number": 16, "onset_of_direct_absorption_at_1_per_μm_eV": 3.24, "onset_above_band_gap_eV": 0.02, "onset_of_direct_absorption_at_10_per_μm_eV": 3.33, "direct_absorption_at_589_nm_per_μm": 0, "efficiency_of_an_ideal_solar_cell_0.5_μm_thick_by_direct_absorption_percent": 2.6}, "ground_state": {"method": "r²SCAN", "program": "dft", "energy_above_hull_meV_per_atom": 0, "magnetic_order": "none"}, "notes_on_the_results": {"notes": ["Every transition is moved up by 0.82 eV, which makes the least direct gap 3.24 eV, as in HSE06. The band gap in HSE06 is 3.22 eV, and without phonons nothing is absorbed between the two.", "The transition across r²SCAN's least direct gap, at the zone-boundary point k = (0.5, 0, 0.5), is weak: its Kane energy 2|p|²/m is 0.15 eV, as a mean over polarisations. That is summed over the 2 transitions within about 0.03 eV of the lowest. The first transition at that point whose mean Kane energy is 1 eV or more lies 1.75 eV higher. But absorption is strong just above that gap, so the transition across the least direct gap doesn't describe the edge.", "The polarisations' onsets lie close together: their spread, from where one reaches 1 per μm to where all do, is 0.05 eV.", "Up to 10 eV, the mean ε₂, smoothed by 0.1 eV, has peaks of 1.5 at 3.5 eV and 7.0 at 7.7 eV.", "The remaining notes are on the crystal's structure and ground state.", "Without spin–orbit coupling, a wide gap in r²SCAN of an oxide of Bi is typically within about 10% of the measured edge of absorption."]}, "run_times": {"this_property": ["HSE06 single point with band energies (39 atoms, 18 k-points, bands at 10 k-points): 3.4 min on 32 vCPUs (AMD EPYC).", "r²SCAN single point with independent-particle optics (39 atoms, 36 k-points, 321 bands, k·p interpolation between the k-points): 2.0 min on 16 vCPUs (AMD EPYC).", "r²SCAN single point with independent-particle optics (39 atoms, 36 k-points, 1 k-point for the optics, 64 empty bands): 73 s on 16 vCPUs (AMD EPYC).", "Together these used 2.7 vCPU-hours."]}}